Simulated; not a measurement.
{"formula": "TiTaTe4", "space_group": "P-3m1", "property": "plasma frequency and Fermi velocity", "method": {"name": "r²SCAN+rVV10", "program": "The DFT code and BoltzTraP2 26.3.1", "known_error": "In our tests on 28 metals, its plasma frequencies missed the measured ones by 13% in the median and were mostly too high, most of all in the magnets Fe and FeSn, at 1.7 and 2.6 times the measured."}, "notes": ["BoltzTraP2 interpolated the bands from 148 irreducible k-points. The sums over the Fermi surface are at 300 K, without spin–orbit coupling. The plasma frequency is Drude's, unscreened. All electrons are taken to have one mean free path λ, which isn't calculated. Correlations that make electrons heavier are left out."], "values": {"plasma_frequency_eV": 3.3, "rms_fermi_velocity_1e5_m_per_s": 4.31, "resistivity_times_mean_free_path_1e-16_ohm_m2": 20.6, "lowest_plasma_frequency_eV": 1.33, "highest_plasma_frequency_eV": 3.94, "resistivity_times_mean_free_path_along_best_axis_1e-16_ohm_m2": 14.8, "resistivity_times_mean_free_path_along_worst_axis_1e-16_ohm_m2": 95.9}, "structure": {"cell": {"a": 3.736, "c": 13.568}, "sites": [["Ti", "1a", 0, 0, 0], ["Ta", "1b", 0, 0, 0.5], ["Te", "2d", "1/3", "2/3", 0.1267], ["Te", "2d", "1/3", "2/3", 0.6313]], "relaxed_in": "r²SCAN+rVV10", "starting_structure": "a calculated one from the Materials Project"}, "ground_state": {"method": "r²SCAN+rVV10", "program": "dft", "energy_above_hull_meV_per_atom": 19, "magnetic_order": "none"}, "notes_on_the_results": {"notes": ["The plasma frequency is 3.94 eV in the ab plane and 1.33 along c, with a root mean square of 3.30. On their own k-mesh, these sums have 0.61 states per eV and atom at the Fermi level.", "The resistivity times λ is 14.8 × 10⁻¹⁶ Ω m² in the ab plane and 95.9 along c, with a harmonic mean of 20.6."]}, "run_times": {"this_property": ["r²SCAN+rVV10 single point with band energies, 3 runs (6 atoms, 324 k-points): from 11 s (bands at 148 k-points) to 41 s (bands at 320 k-points) on 4 vCPUs (Intel Xeon), summing to 72 s.", "BoltzTraP2, band interpolation and Boltzmann transport, 2 runs (6 atoms, 8 bands): 3 s (148 irreducible k-points) and 4 s (69 irreducible k-points) on 4 vCPUs (AMD EPYC).", "Together these used 5.3 vCPU-minutes."]}}